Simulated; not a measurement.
{"formula": "Sr2NbVO6", "space_group": "I4/m", "property": "electric field gradients and quadrupole couplings", "method": {"name": "r²SCAN+U (U = 1 eV on V)", "program": "dft", "known_error": "In our tests on 74 crystals, none a known magnet or with a U, 83 quadrupole couplings lay typically 10% from the measured ones, but small ones can be far off, and in four salts with nearly degenerate d orbitals Fe's Mössbauer splittings were mostly 1.6 to 3 times too large."}, "notes": ["The gradients are for atoms at rest. Vzz is the tensor's principal value of largest size. A coupling is the size of eQVzz/h, for the isotope's tabulated quadrupole moment Q (Stone, IAEA, INDC(NDS)-0833, 2021). A site's number counts its element's sites in the structure's order.", "The gradients are those of the magnetic state, whose order, uneven filling of the orbitals or slight distortion can give a site a gradient or an asymmetry that the structure's symmetry forbids. Where it makes a site's atoms differ, the largest is given. An NQR line leaves out the hyperfine field of that order, which would split it.", "The remaining notes are on the crystal's structure and ground state.", "In our tests on oxides, the gap in r²SCAN with a U missed measured ones by 0.5 eV on average, and was about as often too wide as too narrow.", "r²SCAN+U can choose the wrong magnetic order, or give one to a crystal that really has none.", "With a U, an order of the d orbitals can distort a crystal far more than it really does."], "caution": "Some of these results are doubtful; see the notes after them.", "values": {"sites": {"Sr": {"Vzz_1e21_V_per_m2": -2.53, "asymmetry": 0.0, "isotope": "87Sr", "quadrupole_coupling_size_MHz": 18.7, "highest_NQR_line_MHz": 3.11}, "Nb": {"Vzz_1e21_V_per_m2": -2.06, "asymmetry": 0.0, "Vzz_axis": "along c (towards a neighbouring O)", "isotope": "93Nb", "quadrupole_coupling_size_MHz": 16.0, "highest_NQR_line_MHz": 2.66}, "V": {"Vzz_1e21_V_per_m2": -7.74, "asymmetry": 0.0, "isotope": "51V", "quadrupole_coupling_size_MHz": 9.73, "highest_NQR_line_MHz": 2.08}, "O1": {"Vzz_1e21_V_per_m2": 1.49, "asymmetry": 0.0, "isotope": "17O", "quadrupole_coupling_size_MHz": 0.921, "highest_NQR_line_MHz": 0.276}, "O2": {"Vzz_1e21_V_per_m2": 1.7, "asymmetry": 0.94, "isotope": "17O", "quadrupole_coupling_size_MHz": 1.05, "highest_NQR_line_MHz": 0.281}}}, "structure": {"cell": {"a": 5.546, "c": 8.082}, "sites": [["Sr", "4d", 0, 0.5, 0.25], ["Nb", "2a", 0, 0, 0], ["V", "2b", 0, 0, 0.5], ["O", "4e", 0, 0, 0.2454], ["O", "8h", 0.2149, 0.2863, 0]], "relaxed_in": "r²SCAN+U (U = 1 eV on V)", "starting_structure": "a calculated one from the Open Quantum Materials Database"}, "ground_state": {"method": "r²SCAN+U", "program": "dft", "energy_above_hull_meV_per_atom": 0, "magnetic_order": "antiferromagnetic"}, "notes_on_the_results": {"notes": ["By Löwdin's projections, Nb's d orbitals hold 3.13 electrons, and dxy + dx²−y² − (dxz + dyz)/2 − dz² is −0.07, with z along the axis of Vzz. These counts move charge from anions to cations, so they compare only between sites with like neighbours, and to about 0.03 electron. A positive imbalance makes Vzz more positive, but uneven p orbitals, which aren't counted, often outweigh it.", "Where the asymmetry is near 1, Vzz's sign and axis say little.", "The remaining notes are on the crystal's structure and ground state.", "The crystal's relaxation began in space group Fm-3m with 10 atoms in the primitive cell, and didn't keep that symmetry.", "The electrons with a U may settle in several states, and this is the lowest that a search found in this cell."]}, "run_times": {"this_property": ["r²SCAN+U single point with electric field gradients (20 atoms, 150 k-points, spin-polarised): 31 s on 16 vCPUs (AMD EPYC).", "r²SCAN+U single point (20 atoms, 150 k-points, spin-polarised): 62 s on 16 vCPUs (AMD EPYC).", "Together these used 25 vCPU-minutes."]}}